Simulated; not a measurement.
{"formula": "Gd3Fe5O12", "space_group": "Ia-3d", "property": "magnetic ground state among collinear orders", "method": {"name": "r²SCAN+U (U = 2.5 eV on Fe)", "program": "dft", "known_error": "On oxides and halides with a U in our tests, it told rightly whether a magnet has a net moment or is an antiferromagnet in 158 of 184, missed measured ordered moments by 0.3 μB on average, and gave an order to 10 of 11 that really have none. Its competing phases and elements may have used any of our builds. Put on one zero, their energies agreed within 0.13 meV per atom in nine of ten, but about one magnetic run in fifty ended in another state."}, "notes": ["The moments are spins alone, and a site's is that within a sphere whose radius is about 0.4 of its atom's shortest bond.", "A label such as Fe1 counts that element's sites, in the structure's order.", "In our tests on oxides, the gap in r²SCAN with a U missed measured ones by 0.5 eV on average, and was about as often too wide as too narrow."], "caution": "Some of these results are doubtful; see the notes after them.", "structure": {"cell": {"a": 12.48}, "sites": [["Gd", "24c", 0.125, 0, 0.25], ["Fe", "16a", 0, 0, 0], ["Fe", "24d", 0.375, 0, 0.25], ["O", "96h", 0.0278, 0.0556, 0.65]], "relaxed_in": "r²SCAN+U (U = 2.5 eV on Fe)", "starting_structure": "a measured one from the Crystallography Open Database"}, "values": {"magnetic_order": "ferrimagnetic", "kind_of_order_is_decided_in_this_method": true, "net_moment_μB_per_formula_unit": 16.0, "magnetisation_T": 0.77, "site_moments_μB": {"Gd": 6.88, "Fe1": 3.98, "Fe2": -3.71, "O": -0.08}, "list_of_orders": [{"order": "the ground state's order (spins opposed in all of the Fe1–Fe2 pairs at 3.50 Å, none of the Gd–Gd pairs at 3.84 Å and all of the Fe2–Gd pairs at 3.13 Å)", "energy_meV_per_magnetic_atom": -131}, {"order": "spins opposed in all of the Fe1–Fe2 pairs at 3.50 Å, 2/3 of the Gd–Gd pairs at 3.84 Å and 1/3 of the Fe2–Gd pairs at 3.13 Å", "energy_meV_per_magnetic_atom": -121}, {"order": "spins opposed in all of the Fe1–Fe2 pairs at 3.50 Å, none of the Gd–Gd pairs at 3.84 Å and none of the Fe2–Gd pairs at 3.13 Å", "energy_meV_per_magnetic_atom": -115}, {"order": "Fe opposed to Gd (spins opposed in none of the Fe1–Fe2 pairs at 3.50 Å, none of the Gd–Gd pairs at 3.84 Å and all of the Fe2–Gd pairs at 3.13 Å)", "energy_meV_per_magnetic_atom": -15.1}, {"order": "parallel spins", "energy_meV_per_magnetic_atom": 0}]}, "measured": ["The measured magnetic order is ferrimagnetic (quoted by Soares et al., ACS Applied Nano Materials, 2025).", "A real order can be non-collinear, or repeat over a longer distance than any of the few arrangements that are calculated.", "Measured: saturation magnetisation 0.76 T (0 K).", "Measured: saturation magnetisation 0.73 T (probably low temperature).", "Measured: saturation moment per atom 0.8 μB (garnet, polycrystal, at 0 K).", "Measured: saturation moment per atom 0.8 μB (garnet, 0 K)."], "ground_state": {"method": "r²SCAN+U", "program": "dft", "energy_above_hull_meV_per_atom": 0}, "notes_on_the_results": {"notes": ["By their coarse meshes of k-points, the list's energies can be several meV off.", "Fe spins are opposed in all of the Fe1–Fe2 pairs at 3.49 Å and in none of the Fe2–Fe2 pairs at 3.82 Å.", "This is the lowest state found from 80 collinear starts. The list's distances and energies, per Gd or Fe atom, are from rougher runs with fewer k-points, on the structure relaxed from parallel spins. With the two compared states relaxed and with the full k-points, this state lies 135 meV per Gd or Fe atom below parallel spins. The list leaves out further states, from −103 up."]}}